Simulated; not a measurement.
{"formula": "KTaO3", "space_group": "Pm-3m", "property": "the optical frequencies, with the atoms that move in each", "method": {"name": "lattice dynamics at Γ, starting from the crystal as relaxed in r²SCAN", "program": "our DFT code", "run_in": "r²SCAN", "as_run": ["Our DFT code calculated the vibrations at Γ by perturbation theory in r²SCAN, for the relaxed crystal."], "in_general": "The harmonic frequencies at the zone centre of the primitive cell are calculated in the ground state's own method and magnetic order, for a metal or an insulator. They leave out the longitudinal shift, anharmonicity and the rest of the zone, so they can't show that a crystal is stable. Against 15 or more crystals' measurements, r²SCAN's and HSE06's highest frequency was typically 2 or 3% off, more if soft. Our DFT code gives the force constants, or VASP the forces on displaced atoms, from which our own scripts take them. The scripts impose the crystal's symmetry and the acoustic sum rule, and find the modes."}, "notes": ["Our DFT code calculated the vibrations at Γ by perturbation theory in r²SCAN, for the relaxed crystal."], "caution": "Some of these results are doubtful; see the notes after them.", "structure": {"cell": {"a": 3.99}, "sites": [["K", "1a", 0, 0, 0], ["Ta", "1b", 0.5, 0.5, 0.5], ["O", "3c", 0, 0.5, 0.5]], "relaxed_in": "r²SCAN", "starting_structure": "a measured one from the Crystallography Open Database"}, "values": {"lowest_optical_vibration_at_Γ_in_cm⁻¹": -38, "highest_vibration_at_Γ_without_the_longitudinal_shift_in_cm⁻¹": 530}, "notes_on_the_results": {"notes": ["Optical vibrations at Γ in cm⁻¹, each with the element that has the largest share of its kinetic energy: 38i (×3, 70% O), 191 (×3, 82% K), 271 (×3, 100% O), 530 (×3, 100% O). In a polar crystal these are the transverse frequencies.", "The lowest frequency is too near zero to tell whether the crystal would distort, since for such a vibration a real one under 45 cm⁻¹ can't be told from an imaginary one.", "With an imaginary vibration, no element's frequency in step with its copies is given, nor the root mean square of all."], "on_the_method": {"caveats": ["The lowest frequency is too near zero to tell whether the crystal would distort, since for such a vibration a real one under 45 cm⁻¹ can't be told from an imaginary one."]}}, "run_times": {"this_calculation": ["Our DFT code, r²SCAN DFPT Γ-point phonons with their ground state (5 atoms, 128 k-points): 50 s on 4 vCPUs (Intel Xeon)."]}}